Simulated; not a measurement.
{"formula": "BaGe2", "space_group": "Pnma", "property": "band gap under pressure", "method": {"name": "r²SCAN, from cells of slightly less and more volume with the shape and atoms relaxed, at 0 K", "program": "dft", "known_error": "In our tests of r²SCAN on nine mostly stiff crystals without moments, the gap's dE/d ln V was on average 1.0 eV from the measured one and its dE/dP 7 meV per GPa, though a soft crystal's error per GPa can be many times that."}, "structure": {"cell": {"a": 9.181, "b": 6.844, "c": 11.704}, "sites": [["Ba", "4c", 0.0137, 0.25, 0.1918], ["Ba", "4c", 0.3457, 0.25, 0.9057], ["Ge", "4c", 0.1955, 0.25, 0.4608], ["Ge", "4c", 0.422, 0.25, 0.5908], ["Ge", "8d", 0.1933, 0.0647, 0.6482]], "relaxed_in": "r²SCAN", "starting_structure": "a calculated one from the Materials Project"}, "values": {"gap_slope_with_pressure_meV_per_GPa": -70.6, "gap_slope_with_log_volume_eV": 2.23, "least_direct_gap_slope_with_log_volume_eV": 1.71, "hydrostatic_bulk_modulus_GPa": 31.5}, "ground_state": {"method": "r²SCAN", "program": "dft", "energy_above_hull_meV_per_atom": 0, "band_gap_eV": 0.81, "magnetic_order": "none"}, "notes_on_the_results": {"notes": ["With 2% less and more volume (steps of 0.02 in ln V), and the shape and atoms relaxed, the pressure changes by +0.66 and −0.60 GPa, which is a bulk modulus of 31.5 GPa. Each 1% of volume changes a by 0.48%, b by 0.25% and c by 0.27%.", "The r²SCAN gap changes by −44 meV when squeezed and by +45 meV when stretched, so dE/d ln V is 2.23 eV and dE/dP is −70.6 meV per GPa.", "The least direct gap changes by −34 meV when squeezed and by +34 meV when stretched, so its dE/d ln V is 1.71 eV and its dE/dP is −54.3 meV per GPa.", "The remaining notes are on the crystal's structure and ground state.", "At its size, the gap in r²SCAN is typically 20 to 40% too narrow, by our tests, and can be under half the real one."]}, "run_times": {"this_property": ["r²SCAN relaxation in a fixed cell, 8 runs (24 atoms, 48 k-points): from 21 s (2 steps) to 42 s (4 steps) on 16 vCPUs (AMD EPYC), summing to 4.0 min.", "r²SCAN single point with band energies, 3 runs (24 atoms, 36 k-points, bands at 36 k-points): 22 to 36 s each on 16 vCPUs (AMD EPYC), summing to 88 s.", "Together these used 87 vCPU-minutes."]}}